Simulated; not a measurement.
{"title": "Zn(C₂H₅)₂(g) → ZnC₂H₅* + C₂H₅*, at two bonded surface atoms (bare Al and bare As) on AlAs(110)", "sort": "dissociative adsorption", "process": "epitaxy on AlAs from the vapour, or its doping, pretreatment or contamination", "equation": "Zn(C₂H₅)₂(g) → ZnC₂H₅* + C₂H₅*", "surface": "AlAs(110): unreconstructed, and the face of cleavage rather than the usual one of growth. It is clean. The site is two bonded surface atoms (Al and As), which are bare. In the equation, * marks a group on the surface.", "molecules": ["diethylzinc"], "series": [{"series": "dissociative adsorption, as the reaction changes (crystal: AlAs; face: (110); cover of the other sites: none; at two bonded surface atoms (bare Al and bare As))", "what_changes": "the reaction", "here": "Zn(C₂H₅)₂(g) → ZnC₂H₅* + C₂H₅*"}, {"series": "dissociative adsorption, as the crystal changes (reaction: Zn(C₂H₅)₂(g) → ZnC₂H₅* + C₂H₅*; face: (110); cover of the other sites: none; site: two bonded surface atoms)", "what_changes": "the crystal", "here": "AlAs, at two bonded surface atoms (bare Al and bare As)"}, {"series": "dissociative adsorption, as the face changes (reaction: Zn(C₂H₅)₂(g) → ZnC₂H₅* + C₂H₅*; crystal: AlAs; cover of the other sites: none)", "what_changes": "the face", "here": "(110), at two bonded surface atoms (bare Al and bare As)"}], "method": {"slab": "The slab has 5 atomic layers, and was built at the bulk's r²SCAN+rVV10 lattice constants. Its lowest layer is held, as is the underside's ending of H. The top's reconstruction and cover were chosen, and weren't tested against others. For this record DFT relaxed all but the 24 held atoms of the slab's 72 (Al₃₀As₃₀H₁₂), in a periodic cell of 12.02 by 11.33 Å at 90° (1.36 nm²) that is 27.5 Å high. Any DFT that went into making the slab beforehand, as for its lattice constants, was done in our DFT code, another plane-wave PAW code.", "dft": "Plane-wave PAW DFT in VASP 6.6.1, with a cutoff of 500 eV, a 2×2 mesh of k-points shifted from Γ by 0.5 and 0.5 of a step, Gaussian smearing of 0.02 eV and a dipole correction. Each gas is one molecule in a box, at the same cutoff. The PAW datasets are VASP's Al, As_d, C_GW_new, H_GW and Zn_GW, whose projectors are applied in real space on slabs. Structures were converged on r²SCAN+rVV10's own forces, to 0.03 eV/Å unless a doubt says otherwise, by our optimiser, in which a learned potential only chooses the next point. Each energy is then a single point from a fresh start, with its total moment held at a whole number. Where a closed shell on a slab had orbitals that polarise easily, or a narrow gap, a start with opposed moments was tried too, and a triplet if that won, if the gap was narrow or, in r²SCAN+rVV10, if one atom had filled and empty levels close together. A molecule with a small gap was tried at other total moments. Other methods began from r²SCAN+rVV10's moments, and on a slab kept an open shell's total. The lowest state is given, and that search can miss a lower one. The values in HSE06-D3(BJ), rev-vdW-DF2 and RPBE are such single points on r²SCAN+rVV10's structures, and not those methods' own minima or saddles. RPBE has no dispersion term, so can put a state that dispersion binds, as it does a large adsorbed molecule, far too high. Short launches in RPBE start each run, seed its spins, and print the charges of r²SCAN+rVV10's orbitals, which they then hold still. Their energies and forces, of which VASP can warn, aren't used.", "search": "Paths were searched with the potential PET-MAD (PET-MAD-S 1.6, learned from r²SCAN without spin), with D3(BJ) added. From 2 choices of reacting atoms it relaxed 142 poses with the bonds half made, tried to climb from 26 of them to saddles, and drove the bonds from 26 other starts, and found 18 paths, repeats included. The choices were of these sorts: ZnC₂H₅ goes to the Al atom and C₂H₅ to the As atom; ZnC₂H₅ goes to the As atom and C₂H₅ to the Al atom. One of the lowest paths was then tried in DFT. A lower path, or another reaction altogether, may exist. Any barrier between the gas and the path's start wasn't searched for in DFT."}, "known_errors": ["This sort of step missed our check against measurements. Against 3 measured activation energies of hydrides' and HCl's sticking on Si(001) and Ge(001), with zero-point terms added and the lowest of our mechanisms for each, r²SCAN+rVV10 was off by 0.33 eV on average (98% of their mean size), and too low in each. On the same structures the error was 0.26 eV (77%) in HSE06-D3(BJ), 0.21 eV (62%) in rev-vdW-DF2, 0.19 eV (57%) in RPBE. An apparent activation energy of sticking is only a rough measure of the saddle's energy from the gas. These checks, and any counts of repeated searches, are from calculations in our DFT code, another code. On our DFT code's structures for 81 cases, VASP's barriers and energies differed from that code's by a mean 0.016 eV in r²SCAN+rVV10 (1.4% of their mean size), by 0.009 eV or less in HSE06-D3(BJ) and RPBE (under 1%), and by 0.031 eV in rev-vdW-DF2 (3%). In the 38 quickest of 64 cases that were repeated whole, r²SCAN+rVV10's values differed by a median 0.013 eV (1%). But three of those searches ended with another path or site, and had values up to fourfold, or 1.5 eV, apart.", "In 94 random steps of this kind, a second search with two to four times the tries found a path more than 0.1 eV lower, or one with no barrier, in 6, where barriers averaged 1.0 eV. Six slower ones hadn't ended, and neither search can find a mechanism that wasn't among its routes.", "In our DFT code, a finer k-mesh moved barriers and reaction energies by under 0.01 eV on average (under 1%), and by 0.17 eV at most.", "Energies are electronic ones, extrapolated to no smearing, with no zero-point, thermal or entropy terms and no spin–orbit coupling. They hold for this slab and coverage, and the slab's size wasn't varied for this case."], "reacting_bonds": {"site_and_mechanism": "ZnC₂H₅ goes to the As atom and C₂H₅ to the Al atom", "bonds_to_form": ["Zn73–As4", "C74–Al8"], "bonds_to_break": ["Zn73–C74"]}, "outcome": "No barrier was found along this path. DFT followed it downhill to the reacted state. It starts 0.41 eV below the reactants apart, with the gas's nearest atom 3.1 Å from one of the surface's. The gas can also stay whole, as the adsorbed complex, and the barrier from that is unknown.", "values": [{"quantity": "barrier from the path's start to its end", "definition": "No saddle was found, in r²SCAN+rVV10. The other methods didn't test that.", "eV": {"r²SCAN+rVV10": 0.0}}, {"quantity": "adsorption energy", "definition": "The energy of the adsorbed complex less that of the reactants apart. It's negative where the gas binds, before it reacts. Only places near the reacting sites were searched.", "eV": {"r²SCAN+rVV10": -1.4, "HSE06-D3(BJ)": -1.55, "rev-vdW-DF2": -1.01, "RPBE": 0.28}, "agreement": "The slab's 3 methods with dispersion agree on the sign, and span 0.54 eV, or 39% of r²SCAN+rVV10's value. RPBE, without dispersion, has the opposite sign to r²SCAN+rVV10."}, {"quantity": "reaction energy", "definition": "The energy of the path's end less that of the reactants apart. It's negative where the step releases energy. The product is the minimum in which this path ends, and may not be the lowest.", "eV": {"r²SCAN+rVV10": -1.78, "HSE06-D3(BJ)": -1.99, "rev-vdW-DF2": -1.58, "RPBE": -0.66}, "agreement": "The slab's 3 methods with dispersion agree on the sign, and span 0.41 eV, or 23% of r²SCAN+rVV10's value. RPBE, without dispersion, has the same sign as r²SCAN+rVV10."}, {"quantity": "reaction energy to the lowest product found", "definition": "The same equation's energy, to the lowest product of a separate search over sites and conformers, which a learned potential proposed and DFT relaxed. No path to that product was calculated. This case's series take this value. Its route or site, before it relaxed: ZnC₂H₅ goes to the As atom and C₂H₅ to the Al atom. In it As4 is bonded to Al7, Zn73, Al16 and Al8; Al8 is bonded to C74, As5, As20 and As4; Zn73 is bonded to C81, As4, As6, Al1 and As13; C74 is bonded to H80, H79, C75 and Al8. It's the lower of the two in r²SCAN+rVV10, but in RPBE the product of the plain reaction energy lies lower. It's also held by Al1–C81.", "eV": {"r²SCAN+rVV10": -1.98, "HSE06-D3(BJ)": -2.16, "rev-vdW-DF2": -1.59, "RPBE": -0.51}, "agreement": "The slab's 3 methods with dispersion agree on the sign, and span 0.57 eV, or 29% of r²SCAN+rVV10's value. RPBE, without dispersion, has the same sign as r²SCAN+rVV10."}], "notes": ["HSE06-D3(BJ)'s exact exchange is on VASP's coarser grid (PRECFOCK = Fast). "], "states": {"about": "All of these are r²SCAN+rVV10's, unless a key names another method. An atom's number is its place in the cell, and a bonded neighbour is any atom within about 1.3 times the sum of the covalent radii, which at a saddle can be a mere contact. Energies count from the surface before the step, with any arriving gas far away. A slab's gap and edges are those of the whole thin slab at its k-points, surface states and underside included, so they aren't the material's own. Those points omit Γ, so they can overstate even the slab's gap, and serve only to compare states. Where a molecule has no bound empty level, its LUMO is a state of its box. The dipole is the whole cell's, and is positive where its positive end is on top. Bader's charges are from VASP's smooth valence density, in basins that critic2 found, and in tests lay up to 0.23 e from those of our DFT code (about 6% of Si's, and 10% of H's). ", "in_order": [{"state": "the surface before the step", "is": "a minimum", "bonded_neighbours_Å": {"As4": "Al7 2.41, Al8 2.41, Al16 2.46", "Al8": "As5 2.41, As4 2.41, As20 2.41"}, "bader_charges_e": {"As4": -1.83, "Al8": 1.88}, "gap_eV": {"r²SCAN+rVV10": 1.85, "HSE06-D3(BJ)": 2.2}, "band_edges_from_the_vacuum_eV": {"r²SCAN+rVV10": {"highest_filled": -5.81, "lowest_empty": -3.97}, "HSE06-D3(BJ)": {"highest_filled": -6.0, "lowest_empty": -3.8}}, "dipole_e_Å": 0.06}, {"state": "the arriving gas", "is": "a molecule of ZnC₄H₁₀", "lengths_Å": {"Zn73–C74": 1.93}, "bonded_neighbours_Å": {"Zn73": "C74 1.93, C81 1.93", "C74": "H79 1.10, H80 1.10, C75 1.53, Zn73 1.93"}, "bader_charges_e": {"Zn73": 0.75, "C74": -0.28}, "homo_lumo_gap_eV": {"r²SCAN+rVV10": 5.1, "HSE06-D3(BJ)": 5.47}}, {"state": "the adsorbed complex", "is": "a minimum off the path, the lowest that was found with the gas whole, which may lie at another site", "energy_eV": -1.4, "lengths_Å": {"Zn73–C74": 2.07, "Zn73–As10": 2.61, "C81–Al7": 2.26}, "bonded_neighbours_Å": {"Al7": "C81 2.26, As4 2.43, As19 2.46, As6 2.46", "As10": "Al1 2.44, Al2 2.44, Al22 2.50, Zn73 2.61", "Zn73": "C74 2.07, C81 2.07, As10 2.61", "C74": "H79 1.10, H80 1.11, C75 1.55, Zn73 2.07, Al8 2.26", "C81": "H87 1.10, H86 1.11, C82 1.55, Zn73 2.07, Al7 2.26"}, "bader_charges_e": {"Al7": 2.01, "As10": -1.81, "Zn73": 0.77, "C74": -0.56, "C81": -0.55, "sum over the atoms from the gas": -0.31}, "gap_eV": {"r²SCAN+rVV10": 1.9, "HSE06-D3(BJ)": 2.26}, "dipole_e_Å": 0.57, "other_bonds_since_the_reactants": "Al7–C81 and As10–Zn73 formed"}, {"state": "the path's start", "is": "no minimum, but the point from which DFT's free relaxation began, as the potential's search placed it", "energy_eV": -0.41, "lengths_Å": {"Zn73–As4": 3.82, "C74–Al8": 3.49, "Zn73–C74": 1.94}}, {"state": "the path's end", "is": "a minimum", "energy_eV": -1.78, "lengths_Å": {"Zn73–As4": 2.33, "C74–Al8": 1.97, "Zn73–C74": 4.41}, "bonded_neighbours_Å": {"As4": "Zn73 2.33, Al7 2.41, Al16 2.46, Al8 2.54", "Al8": "C74 1.97, As5 2.46, As20 2.48, As4 2.54", "Zn73": "C81 1.93, As4 2.33", "C74": "H80 1.10, H79 1.10, C75 1.53, Al8 1.97"}, "bader_charges_e": {"As4": -1.66, "Al8": 2.08, "Zn73": 0.63, "C74": -0.58, "sum over the atoms from the gas": -0.39}, "gap_eV": {"r²SCAN+rVV10": 1.86, "HSE06-D3(BJ)": 2.23}, "dipole_e_Å": 0.29}]}, "structures": {"about": "Positions in Å of the reacting groups and the atoms that hold them, with the vacuum along +z. The slab is periodic in its plane, so two bonded atoms may be printed a cell apart. The minima and saddles are r²SCAN+rVV10's.", "the path's start": "As4 2.01 4.03 15.54; As5 6.01 4.02 15.53; Al7 0.01 5.19 14.86; Al8 4.01 5.23 14.91; Al16 2.01 2.80 13.40; As20 4.01 7.04 13.30; Zn73 3.52 5.21 18.85; C74 3.98 6.88 17.98; C75 4.08 8.03 19.00; H76 4.33 8.98 18.52; H77 3.14 8.17 19.54; H78 4.86 7.83 19.75; H79 4.94 6.78 17.45; H80 3.22 7.14 17.23; C81 3.13 3.71 20.00; C82 3.88 3.80 21.34; H83 3.64 2.96 22.00; H84 4.96 3.79 21.20; H85 3.63 4.71 21.89; H86 2.05 3.68 20.18; H87 3.37 2.77 19.49", "the path's end": "As4 2.03 4.24 15.19; As5 5.99 3.97 15.52; Al7 -0.14 5.22 14.82; Al8 4.16 5.61 15.39; Al16 2.01 2.74 13.24; As20 4.02 6.98 13.34; Zn73 1.98 2.62 16.86; C74 3.97 6.55 17.11; C75 3.82 5.60 18.31; H76 3.75 6.14 19.26; H77 2.92 4.98 18.22; H78 4.67 4.91 18.39; H79 4.86 7.18 17.25; H80 3.12 7.24 17.06; C81 2.16 1.29 18.25; C82 3.62 0.84 18.42; H83 3.72 0.11 19.23; H84 4.01 0.36 17.51; H85 4.29 1.68 18.64; H86 1.78 1.73 19.18; H87 1.52 0.44 18.02"}, "run_times": ["relaxations with the learned potential PET-MAD and D3(BJ) (72 atoms): 24 s on 8 vCPUs (AMD EPYC).", "search for the step's paths with the learned potential PET-MAD and D3(BJ) (87 atoms): 5,992 s on 16 vCPUs (AMD EPYC).", "r²SCAN+rVV10 relaxation in VASP, with the learned potential PET-MAD choosing the steps, 7 runs (72 to 87 atoms): 654 to 4,184 s each on 32 vCPUs (AMD EPYC, Intel Xeon).", "r²SCAN+rVV10 single point in VASP, after a rough start in RPBE, 9 runs (72 to 87 atoms): 345 to 1,675 s each on 32 vCPUs (AMD EPYC, Intel Xeon).", "r²SCAN+rVV10 relaxation of a molecule in VASP, with the learned potential PET-MAD choosing the steps, 2 runs (15 atoms): 223 to 4,083 s each on 8 vCPUs (AMD EPYC).", "r²SCAN+rVV10 single point of a molecule in VASP, after a rough start in RPBE (15 atoms): 162 s on 8 vCPUs (AMD EPYC).", "r²SCAN+rVV10 search for saddles and their ends in VASP, with the learned potential PET-MAD choosing the steps (87 atoms): 5,809 s on 32 vCPUs (Intel Xeon).", "rev-vdW-DF2 single point of a molecule in VASP, after a rough start in RPBE (15 atoms): 94 s on 8 vCPUs (AMD EPYC).", "RPBE single point of a molecule in VASP, after a rough start in RPBE (15 atoms): 50 s on 8 vCPUs (Intel Xeon).", "HSE06-D3(BJ) single point of a molecule in VASP, after a rough start in RPBE (15 atoms): 84 s on 8 vCPUs (AMD EPYC).", "rev-vdW-DF2 single point in VASP, after a rough start in RPBE, 4 runs (72 to 87 atoms): 838 to 1,022 s each on 32 vCPUs (AMD EPYC, Intel Xeon).", "RPBE single point in VASP, after a rough start in RPBE, 4 runs (72 to 87 atoms): 718 to 1,931 s each on 32 vCPUs (AMD EPYC).", "HSE06-D3(BJ) single point in VASP, after a rough start in RPBE, 4 runs (72 to 87 atoms): 2,550 to 6,794 s each on 32 vCPUs (AMD EPYC, Intel Xeon).", "r²SCAN+rVV10 force constants by finite differences in VASP, 3 runs (72 to 87 atoms): 6,504 to 23,224 s each on 32 vCPUs (AMD EPYC).", "r²SCAN+rVV10 force constants by finite differences in VASP (15 atoms): 4,664 s on 8 vCPUs (AMD EPYC).", "search for the lowest product with the learned potential PET-MAD and D3(BJ) (87 atoms): 263 s on 16 vCPUs (Intel Xeon)."]}